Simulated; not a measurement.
{"formula": "CdGaAsS", "space_group": "R3m", "property": "surface energy and band edges", "of": {"face": "(0 1 -1 8)", "terminations": ["CdGaAs, with S at 0.18 Å beneath it as cut", "S, with CdGaAs at 0.18 Å beneath it as cut"]}, "method": {"name": "r²SCAN on a slab", "program": "dft"}, "notes": ["The cut breaks 2.1 Cd–As (2.61 Å), 2.1 Cd–S (2.56 Å), 2.1 Ga–As (2.46 Å) and 2.1 Ga–S (2.33 Å) bonds per nm², for the two new faces together.", "The slab's two sides differ, so its energy and stress are their means, and any pair of numbers is in the order of the terminations.", "The slab is bare and stoichiometric. A learned potential (PET-OMat) chose its cut."], "caution": "Some of these results are doubtful; see the notes after them.", "values": {"mean_surface_energy_J_per_m2": null, "ionisation_energy_eV": null, "electron_affinity_eV": null}, "structure": {"cell": {"a": 4.05, "c": 20.212}, "sites": [["Cd", "3a", 0, 0, 0], ["Ga", "3a", 0, 0, 0.4996], ["As", "3a", 0, 0, 0.8709], ["S", "3a", 0, 0, 0.3844]], "relaxed_in": "r²SCAN", "starting_structure": "a calculated one, made by putting other elements into a structure from the Materials Project or the Crystallography Open Database and relaxing it with the learned potential PET-OMat", "slab": {"atoms": 40, "thickness_A": 20.5, "surface_cell": {"a": 4.05, "b": 11.53, "gamma": 90.0}}}, "ground_state": {"method": "r²SCAN", "program": "dft", "energy_above_hull_meV_per_atom": 12, "magnetic_order": "none"}, "notes_on_the_results": {"notes": ["As cut, the slab has an electric field inside, from a polar cut or from charge that passes between its sides, and it wasn't relaxed. Another termination of this face needn't have one. Such a field tilts a slab's levels, and makes its energy depend on its thickness. So its figures are unreliable, and none is given as a value.", "The remaining notes are on the crystal's structure and ground state.", "At its size, the gap in r²SCAN is typically 20 to 40% too narrow, by our tests, and can be under half the real one."], "on_the_method": {"known_error": "None applies, since it gives no value."}}, "run_times": {"this_property": ["The learned potential PET-OMat, first guess at the structure, which DFT may not use (4 atoms): 9 s on 4 vCPUs (AMD EPYC).", "The learned potential PET-OMat, screening and relaxations of candidate slabs, 4 runs (at most 128 atoms): from 27 s (1 face) to 2.2 min (12 faces) on 16 vCPUs, summing to 4.4 min.", "r²SCAN relaxation in a fixed cell, 5 runs (cell with vacuum): from 25 s (16 atoms, 36 k-points, 6 steps) to 82 s (40 atoms, 16 k-points, 5 steps) on 16 vCPUs (AMD EPYC), summing to 5.0 min.", "r²SCAN single point, 9 runs: from 28 s (28 atoms, 16 k-points, cell with vacuum) to 3.2 min (56 atoms, 56 k-points, cell with vacuum) on 16 vCPUs (AMD EPYC), summing to 11 min.", "r²SCAN single point, 8 runs: from 15 s (4 atoms, 280 k-points) to 90 s (4 atoms, 2,128 k-points) on 4 vCPUs (AMD EPYC), summing to 5.5 min.", "r²SCAN single point with band energies, 2 runs (cell with vacuum): 75 s (40 atoms, 16 k-points, bands at 20 k-points) and 2.2 min (24 atoms, 112 k-points, bands at 32 k-points) on 16 vCPUs (AMD EPYC).", "r²SCAN single point with band energies (4 atoms, 196 k-points, bands at 1 k-point): 7 s on 4 vCPUs (AMD EPYC).", "HSE06 single point with band energies (4 atoms, 196 k-points, bands at 2 k-points): 26 s on 16 vCPUs (AMD EPYC).", "HSE06 single point, 2 runs (cell with vacuum): 5.2 min (16 atoms, 15 k-points) and 9.5 min (28 atoms, 9 k-points) on 16 vCPUs (AMD EPYC).", "Together these used 11 vCPU-hours.", "These runs were for 4 cuts of its faces together."]}}